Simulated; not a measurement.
{"formula": "C6H4ClN3O5", "space_group": "P2_1/c", "property": "Bader charges", "method": {"name": "r²SCAN+rVV10, with Bader's analysis of the density", "program": "our DFT code", "known_error": "In our tests on over 100 crystals, our DFT code's and VASP's mean charges of an element differed by 0.01 e in the median, and by about 0.3 e at most, in perchlorates, where our DFT code's match a calculation with all the electrons."}, "notes": ["Sites are numbered by element in the order of the structure's list, and are given only where an element's atoms differ by 0.05 e or more.", "A Bader charge is not an oxidation state: in a salt it's usually smaller, and in an alloy it also counts how the atoms share the space.", "Our own script averages the atoms' charges, and gives any maximum of the density on a bond between two like atoms of a non-metal or metalloid to those atoms.", "The remaining notes are on the crystal's structure and ground state.", "In a crystal of molecules, the gap in r²SCAN+rVV10 was typically 35 to 45% narrower than by G₀W₀ in our tests."], "values": {"mean_charges_e": {"C": 0.53, "H": 0.1, "O": -0.6, "N": -0.15, "Cl": -0.17}, "charges_of_unlike_sites_e": {"C1": 0.13, "C2": 0.07, "C3": 0.95, "C4": 0.38, "C5": 0.72, "C6": 0.94, "H1": 0.16, "H2": 0.09, "H3": 0.07, "H4": 0.1, "O1": -0.48, "O2": -0.46, "O3": -0.46, "O4": -0.46, "O5": -1.14, "N1": 0.41, "N2": -1.28, "N3": 0.43}, "mean_basin_volumes_Å3": {"C": 8.4, "H": 5.6, "O": 15.6, "N": 9.4, "Cl": 28.6}}, "structure": {"cell": {"a": 6.51, "b": 10.924, "c": 12.767, "beta": 111.92}, "sites": [["C", "4e", 0.0245, 0.054, 0.1479], ["C", "4e", 0.1123, 0.145, 0.1017], ["C", "4e", 0.1625, 0.502, 0.7482], ["C", "4e", 0.3093, 0.1701, 0.5196], ["C", "4e", 0.3317, 0.1819, 0.1583], ["C", "4e", 0.4485, 0.1206, 0.2602], ["H", "4e", 0.0067, 0.1903, 0.0252], ["H", "4e", 0.1668, 0.1244, 0.5272], ["H", "4e", 0.2564, 0.2357, 0.4501], ["H", "4e", 0.4226, 0.1032, 0.509], ["O", "4e", 0.0511, 0.172, 0.7611], ["O", "4e", 0.1756, 0.6131, 0.904], ["O", "4e", 0.18, 0.5792, 0.1434], ["O", "4e", 0.2951, 0.7339, 0.6438], ["O", "4e", 0.4343, 0.2324, 0.6239], ["N", "4e", 0.0899, 0.6031, 0.8015], ["N", "4e", 0.3692, 0.032, 0.3021], ["N", "4e", 0.3229, 0.658, 0.1704], ["Cl", "4e", 0.2542, 0.525, 0.4151]], "relaxed_in": "r²SCAN+rVV10", "starting_structure": "a measured one from the Crystallography Open Database"}, "ground_state": {"method": "r²SCAN+rVV10", "program": "our DFT code", "energy_above_hull_meV_per_atom": 621, "magnetic_order": "none"}, "notes_on_the_results": {"notes": ["The remaining notes are on the crystal's structure and ground state.", "Its volume ends 8% smaller and its cell's c ends 7% shorter than in the measured structure from which it began. The calculation leaves out thermal and zero-point expansion."]}, "run_times": {"this_property": ["Our DFT code, r²SCAN+rVV10 single point with Bader charges (76 atoms, 54 k-points): 89 s on 16 vCPUs (Intel Xeon)."]}}